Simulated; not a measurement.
{"formula": "BaYCuS3", "space_group": "Cmcm", "property": "electric field gradients and quadrupole couplings", "method": {"name": "r²SCAN", "program": "dft", "known_error": "In our tests on 74 crystals, 83 quadrupole couplings of various elements lay typically 10% from the measured ones, and within 25% four times in five, though small ones can be far off."}, "notes": ["The gradients are for atoms at rest. Vzz is the tensor's principal value of largest size. A coupling is the size of eQVzz/h, for the isotope's tabulated quadrupole moment Q (Stone, IAEA, INDC(NDS)-0833, 2021). A site's number counts its element's sites in the structure's order.", "The remaining notes are on the crystal's structure and ground state.", "r²SCAN puts Cu's and Ag's filled d levels too high, so such a compound's gap is typically 0.6 to 1.1 eV too narrow, and can close."], "caution": "Some of these results are doubtful; see the notes after them.", "values": {"sites": {"Ba": {"Vzz_1e21_V_per_m2": -2.63, "asymmetry": 0.3, "isotope": "137Ba", "quadrupole_coupling_size_MHz": 15.0, "highest_NQR_line_MHz": 7.61}, "Y": {"Vzz_1e21_V_per_m2": 1.51, "asymmetry": 0.17}, "Cu": {"Vzz_1e21_V_per_m2": -1.41, "asymmetry": 0.53, "Vzz_axis": "along c", "isotope": "63Cu", "quadrupole_coupling_size_MHz": 7.51, "highest_NQR_line_MHz": 3.93}, "S1": {"Vzz_1e21_V_per_m2": 4.29, "asymmetry": 0.89, "isotope": "33S", "quadrupole_coupling_size_MHz": 7.19, "highest_NQR_line_MHz": 4.04}, "S2": {"Vzz_1e21_V_per_m2": 4.25, "asymmetry": 0.03, "isotope": "33S", "quadrupole_coupling_size_MHz": 7.13, "highest_NQR_line_MHz": 3.56}}}, "structure": {"cell": {"a": 4.012, "b": 13.524, "c": 10.242}, "sites": [["Ba", "4c", 0, 0.256, 0.25], ["Y", "4a", 0, 0, 0], ["Cu", "4c", 0, 0.5321, 0.25], ["S", "4c", 0, 0.9347, 0.25], ["S", "8f", 0, 0.3687, 0.5644]], "relaxed_in": "r²SCAN", "starting_structure": "a calculated one from the Materials Project"}, "ground_state": {"method": "r²SCAN", "program": "dft", "energy_above_hull_meV_per_atom": 0, "magnetic_order": "none"}, "notes_on_the_results": {"notes": ["By Löwdin's projections, Cu's d orbitals hold 9.77 electrons, and dxy + dx²−y² − (dxz + dyz)/2 − dz² is +0.02, with z along the axis of Vzz. These counts move charge from anions to cations, so they compare only between sites with like neighbours, and to about 0.03 electron. A positive imbalance makes Vzz more positive, but uneven p orbitals, which aren't counted, often outweigh it.", "Where the asymmetry is near 1, Vzz's sign and axis say little."]}, "run_times": {"this_property": ["r²SCAN single point with electric field gradients (12 atoms, 144 k-points): 8 s on 4 vCPUs (AMD EPYC).", "r²SCAN single point (12 atoms, 144 k-points): 18 s on 4 vCPUs (AMD EPYC).", "Together these used 1.7 vCPU-minutes."]}}